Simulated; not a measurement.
{"material": "Pm-3m NdZn(111) on P-3m1 HfTe₂(0001)", "family": "joints between two conductors", "design": {"substrate": "HfTe2", "film": "NdZn", "fit": 1}, "method": "One abrupt interface between two stoichiometric slabs in vacuum, at 0 K, with the film strained to the substrate. Indices are on the axes of each space group's standard setting. Each crystal was relaxed beforehand in r²SCAN+rVV10 in VASP. The learned potential PET-MAD ranked its faces and endings, and with D3 chose the arrangement, and but for magnetic metals and some other magnets set the film's thinning and inner displacements and each slab's far face, which DFT holds as they are. r²SCAN+rVV10 in our DFT code (PAW, 480 eV, dipole correction) relaxed up to 6 Å on each side of the interface, and the same atoms of each slab alone, for up to three pairs of endings. The values are those of the pair with the highest work of separation less the cost of its two cuts, which is the potential's less what the bare slabs gain in DFT.", "check_against_measurements": {"summary": "The works were compared with published values for 30 pairs. The 6 pairs of solid elements, whose values rest on estimated surface energies, were 0.27 J/m² off (root mean square), but the 24 of a metal on a carbide, nitride or boride, mostly measured as liquid drops and then raised by 28% (the median by which the solid metals' calculated surface energies exceed their liquids' measured surface tensions), were 1.3 J/m² too high on average, and their differences hardly beat predicting none (1.15 against 1.26 J/m²). The work functions of 41 faces, nearly all of elements, were 0.31 eV off, and 0.11 eV too low on average. Works between other compounds, and the distance, are unchecked. About a fifth of the library was added after this comparison: most of its magnets, ordered alloys and semimetals, every crystal of over 24 atoms, and those with Pr, Nd or a noble gas.", "properties": {"work of separation": {"bar": "missed, with an error in a change of 1.18 J/m², against a bar of 0.45 and 1.44 for predicting no change", "least_change_taken_as_resolved": "1.45 J/m²"}, "contact potential": {"bar": "missed, with an error in a change of 0.41 eV, against a bar of 0.30 and 0.82 for predicting no change", "least_change_taken_as_resolved": "0.45 eV"}}}, "warnings": ["The 4f electrons of Nd are held in the core, as for a trivalent atom, by pslibrary's PAW files with an added f projector that was set by agreement with VASP.", "Nothing tests how far the two crystals would react in time, or whether this interface could be grown. Other faces, endings or oxygen contents can give very different values."], "caution": "Some of these results are doubtful; see the notes after them.", "substrate": {"formula": "HfTe2", "space_group": "P-3m1", "lattice_lengths_A": [3.964, 3.964, 6.768], "face": "(0001)", "cells_in_the_ending": 1, "outer_planes_before_relaxing": "Te, Hf at 1.7 Å", "on_the_relaxed_bare_face": "each element's outermost atom lies at a depth of 0.0 Å for Te and 1.8 Å for Hf", "bare_work_function_eV": 4.85}, "film": {"formula": "NdZn", "space_group": "Pm-3m", "lattice_lengths_A": [3.652, 3.652, 3.652], "face": "(111)", "cells_in_the_ending": 1, "outer_planes_before_relaxing": "Nd, Zn at 1.1 Å, Nd at 2.1 Å", "on_the_relaxed_bare_face": "each element's outermost atom lies at a depth of 0.0 Å for Nd and 0.9 Å for Zn", "note": "The lattice lengths are the unstrained crystal's, and the bare levels the strained film's.", "bare_work_function_eV": 2.57}, "fit": "4 cells of NdZn(111) on 7 of HfTe₂(0001), with [01-1] along [5-4-10], in 95.3 Å² and 90 atoms; the film is strained by +1.5% and +1.5% in the plane and −1.1% along its normal", "values": {"work_of_separation_J_per_m2": 1.24, "shortest_distance_across_A": 3.06, "contact_potential_eV": -2.29}, "standard_errors": {}, "definitions": {"work_of_separation_J_per_m2": "The energy to part the interface into two relaxed slabs, with the film still strained.", "shortest_distance_across_A": "The shortest distance between an atom of the substrate and one of the film.", "contact_potential_eV": "The film's work function less the substrate's, on the bare faces that join."}, "search": ["the learned potential PET-MAD, with D3's dispersion, relaxed 32 placings of 2 pairs of endings, and has a work of separation of 1.26 J/m² for this one", "HfTe₂ ends, before relaxing and in one cell of its face, in Te, Hf at 1.7 Å", "NdZn ends, before relaxing and in one cell of its face, in Nd, Zn at 1.1 Å, Nd at 2.1 Å", "the potential has no spin, and was given La in place of Nd"], "other_endings": ["in the same DFT with NdZn ending in Zn, Nd at 1.1 Å, Zn at 2.1 Å, which ranks 0.07 J/m² behind: contact potential −1.22 eV and work of separation 1.15 J/m², with a bare work function of 3.63 eV for NdZn and Zn–Te nearest across (its joined cell's furthest atom, of Zn, moved 1.45 Å; less sure, for a rearranged joined cell)"], "bonding": "shortest distance across 3.06 Å (Nd–Te, the film's atom first); contacts within 1.17 times their covalent radii and 0.7 Å of both atoms' shortest: Nd–Te 12.6 per nm² at 3.06–3.36 Å", "structure": {"cell_A": [[-1.982, 10.299, 0.0], [-7.928, -6.866, 0.0], [0.0, 0.0, 38.4]], "symbols": "Te Hf Te Te Hf Te Te Hf Te Te Hf Te Te Hf Te Te Hf Te Te Hf Te Te Hf Te Te Hf Te Te Hf Te Te Hf Te Te Hf Te Te Hf Te Te Hf Te Zn Nd Zn Nd Zn Nd Zn Nd Zn Nd Zn Nd Zn Nd Zn Nd Zn Nd Zn Nd Zn Nd Zn Nd Zn Nd Zn Nd Zn Nd Zn Nd Zn Nd Zn Nd Zn Nd Zn Nd Zn Nd Zn Nd Zn Nd Zn Nd", "substrate_atoms": 42, "positions_from_the_learned_potential_A": [[-3.97, -2.29, 7.05], [-5.95, -3.44, 8.8], [-5.95, -1.14, 10.55], [-3.98, -2.3, 13.77], [-5.88, -3.44, 15.55], [-6.01, -1.15, 17.37], [-5.95, 1.14, 7.05], [-7.93, -0.01, 8.8], [-7.93, 2.29, 10.55], [-5.97, 1.12, 13.83], [-7.95, 0.02, 15.57], [-7.94, 2.27, 17.46], [-1.99, 1.14, 7.05], [-3.97, -0.01, 8.8], [-3.97, 2.29, 10.55], [-2.0, 1.06, 13.82], [-4.0, -0.08, 15.56], [-3.89, 2.22, 17.24], [-3.97, 4.57, 7.05], [-5.95, 3.42, 8.8], [-5.95, 5.72, 10.55], [-4.03, 4.59, 13.81], [-5.98, 3.39, 15.57], [-5.95, 5.65, 17.37], [-7.93, 4.57, 7.05], [-1.99, 10.29, 8.8], [-7.93, -4.58, 10.55], [-7.94, 4.55, 13.83], [-9.89, 3.42, 15.57], [-7.95, -4.49, 17.24], [-7.93, -2.29, 7.05], [-1.99, 3.42, 8.8], [-1.99, 5.72, 10.55], [-7.89, -2.27, 13.81], [-1.99, 3.42, 15.4], [-2.08, 5.65, 17.24], [-1.99, 8.01, 7.05], [-3.97, 6.86, 8.8], [-1.99, -1.14, 10.55], [-1.99, 8.0, 13.83], [-4.02, 6.9, 15.55], [-1.96, -1.13, 17.37], [-2.0, 3.41, 31.35], [-6.95, -2.88, 30.83], [-7.95, -5.74, 29.75], [-2.0, 3.41, 28.44], [-6.96, -2.88, 27.56], [-7.95, -5.74, 26.36], [-2.0, 3.42, 25.32], [-7.02, -2.9, 24.37], [-8.03, -5.81, 22.87], [-2.01, 3.42, 22.03], [-6.9, -2.75, 21.18], [-0.1, 0.41, 19.66], [-6.95, 5.12, 31.35], [-3.98, 5.7, 30.83], [-4.97, 2.84, 29.75], [-6.96, 5.13, 28.44], [-3.99, 5.71, 27.56], [-4.97, 2.84, 26.36], [-6.96, 5.13, 25.32], [-3.95, 5.68, 24.38], [-4.98, 2.95, 22.88], [-7.05, 5.23, 22.24], [-4.12, 5.68, 21.19], [-5.56, 3.28, 19.67], [-2.99, 8.56, 31.35], [-7.94, 2.26, 30.83], [-8.94, -0.59, 29.75], [-2.99, 8.56, 28.44], [-7.95, 2.27, 27.56], [-8.94, -0.59, 26.36], [-2.99, 8.57, 25.32], [-7.95, 2.28, 24.38], [-8.86, -0.62, 22.88], [-3.04, 8.44, 22.23], [-7.97, 2.3, 21.37], [-8.26, -0.27, 19.67], [-5.96, -0.02, 31.35], [-2.99, 0.55, 30.83], [-3.98, -2.31, 29.75], [-5.97, -0.02, 28.44], [-2.99, 0.56, 27.56], [-3.98, -2.3, 26.36], [-5.97, -0.02, 25.32], [-2.98, 0.61, 24.37], [-4.0, -2.29, 22.96], [-5.87, 0.03, 22.22], [-2.93, 0.46, 21.18], [-3.99, -2.31, 19.58]], "relaxed_positions_A": [[-3.97, -2.29, 7.05], [-5.95, -3.44, 8.8], [-5.95, -1.14, 10.55], [-3.98, -2.29, 13.81], [-5.92, -3.43, 15.55], [-6.01, -1.11, 17.38], [-5.95, 1.14, 7.05], [-7.93, -0.01, 8.8], [-7.93, 2.29, 10.55], [-5.99, 1.12, 13.85], [-7.99, -0.01, 15.58], [-7.94, 2.29, 17.47], [-1.99, 1.14, 7.05], [-3.97, -0.01, 8.8], [-3.97, 2.29, 10.55], [-1.99, 1.09, 13.82], [-4.0, -0.04, 15.56], [-3.85, 2.22, 17.28], [-3.97, 4.57, 7.05], [-5.95, 3.42, 8.8], [-5.95, 5.72, 10.55], [-4.02, 4.6, 13.82], [-5.93, 3.39, 15.58], [-5.97, 5.66, 17.38], [-7.93, 4.57, 7.05], [-1.99, 10.29, 8.8], [-7.93, -4.58, 10.55], [-7.93, 4.55, 13.85], [-9.91, 3.46, 15.58], [-7.95, -4.44, 17.27], [-7.93, -2.29, 7.05], [-1.99, 3.42, 8.8], [-1.99, 5.72, 10.55], [-7.91, -2.27, 13.8], [-2.0, 3.43, 15.42], [-2.12, 5.64, 17.28], [-1.99, 8.01, 7.05], [-3.97, 6.86, 8.8], [-1.99, -1.14, 10.55], [-2.0, 8.03, 13.85], [-4.01, 6.92, 15.56], [-1.95, -1.13, 17.41], [-1.99, 3.43, 31.01], [-6.94, -2.86, 30.49], [-7.94, -5.72, 29.41], [-1.99, 3.44, 28.1], [-6.95, -2.85, 27.22], [-7.94, -5.71, 26.02], [-1.99, 3.44, 24.98], [-6.98, -2.88, 24.09], [-8.0, -5.77, 22.83], [-2.0, 3.43, 21.8], [-6.88, -2.78, 21.0], [-0.03, 0.47, 19.62], [-6.94, 5.15, 31.01], [-3.97, 5.72, 30.49], [-4.96, 2.86, 29.41], [-6.95, 5.15, 28.1], [-3.97, 5.73, 27.22], [-4.96, 2.87, 26.02], [-6.95, 5.16, 24.98], [-3.94, 5.69, 24.09], [-4.96, 2.9, 22.82], [-7.0, 5.22, 22.02], [-4.12, 5.74, 21.01], [-5.56, 3.22, 19.62], [-2.98, 8.58, 31.01], [-7.93, 2.29, 30.49], [-8.93, -0.57, 29.41], [-2.98, 8.59, 28.1], [-7.94, 2.3, 27.22], [-8.93, -0.57, 26.02], [-2.98, 8.59, 24.98], [-7.93, 2.3, 24.12], [-8.9, -0.62, 22.81], [-3.03, 8.48, 22.0], [-7.95, 2.29, 21.17], [-8.3, -0.25, 19.6], [-5.95, -0.0, 31.01], [-2.98, 0.57, 30.49], [-3.97, -2.29, 29.41], [-5.96, 0.0, 28.1], [-2.98, 0.58, 27.22], [-3.97, -2.28, 26.02], [-5.95, 0.01, 24.98], [-2.98, 0.61, 24.08], [-3.98, -2.32, 22.84], [-5.87, -0.01, 22.02], [-2.95, 0.48, 21.0], [-4.01, -2.31, 19.54]], "largest_force_eV_per_A": 0.02}, "notes_on_the_results": {"warnings": ["HfTe₂ has few states at its Fermi level, which its faces, strain or doping can therefore move, and it's calculated without spin–orbit coupling."]}, "run_times": ["structure search with the learned potential PET-MAD and D3 (90 atoms): 103 s on 16 vCPUs (Intel Xeon).", "r²SCAN+rVV10 relaxation of a slab in our DFT code, 5 runs (42 to 90 atoms): 21 to 443 s each on 16 vCPUs (AMD EPYC, Intel Xeon).", "r²SCAN+rVV10 single point of a slab in our DFT code, 2 runs (90 atoms): 237 to 368 s each on 60 vCPUs (Intel Xeon).", "r²SCAN+rVV10 single point of a slab in our DFT code, 3 runs (42 to 48 atoms): 63 to 165 s each on 16 vCPUs (AMD EPYC, Intel Xeon)."]}